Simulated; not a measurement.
{"formula": "NaLi2Tl3Br6", "space_group": "C2/m", "property": "effective masses", "method": {"name": "r²SCAN+rVV10 without spin–orbit coupling or phonons, as the bare bands' conductivity masses, averaged over each edge's carriers at 300 K", "program": "The DFT code and BoltzTraP2 26.3.1", "known_error": "Without spin–orbit coupling, masses in compounds of Tl, Pb, Bi, Po or At can be far off, and in our tests on two lead chalcogenides were about four times the measured ones or more."}, "notes": ["A carrier's mass is the harmonic mean over directions.", "The distance to the next band is the least at one k-point, among the states within 0.1 eV of the edge.", "Spin–orbit coupling on its heavy atoms can change the masses markedly.", "Coordinates of k are in the reciprocal axes of the conventional cell.", "The remaining notes are on the crystal's structure and ground state.", "Without spin–orbit coupling, the gap in r²SCAN+rVV10 of a halide of Tl or Pb is typically about 10% too narrow.", "With spin–orbit coupling a gap in r²SCAN+rVV10 is usually too narrow, so it needn't be nearer the real one than the gap without."], "values": {"electron_mass_mₑ": 0.51, "electron_masses_by_direction_mₑ": {"at 23° from c": 0.42, "along b": 0.53, "at 14° from [101]": 0.62}, "electron_density_of_states_mass_mₑ": 1.1, "effective_density_of_conduction_states_at_300_K_per_cm3": 2.7e+19, "conduction_bottom_at": "zone-boundary point k = (0.5, 0.5, 0)", "distance_to_the_next_conduction_band_eV": 0.23, "hole_mass_mₑ": 0.68, "hole_masses_by_direction_mₑ": {"at 20° from [10−1]": 0.33, "along b": 1.3, "at 22° from [101]": 1.8}, "hole_density_of_states_mass_mₑ": 0.91, "effective_density_of_valence_states_at_300_K_per_cm3": 2.2e+19, "valence_top_at": "zone-boundary point k = (1, 0, −0.5)", "distance_to_the_next_valence_band_eV": 0.44}, "structure": {"cell": {"a": 19.179, "b": 4.194, "c": 8.894, "beta": 108.76}, "sites": [["Na", "2a", 0, 0, 0], ["Li", "4i", 0.3287, 0, 0.6624], ["Tl", "2c", 0, 0, 0.5], ["Tl", "4i", 0.3379, 0, 0.1775], ["Br", "4i", 0.1645, 0, 0.1088], ["Br", "4i", 0.179, 0, 0.5518], ["Br", "4i", 0.4794, 0, 0.7623]], "relaxed_in": "r²SCAN+rVV10", "starting_structure": "a calculated one from the Alexandria database"}, "ground_state": {"method": "r²SCAN+rVV10", "program": "dft", "energy_above_hull_meV_per_atom": 44, "magnetic_order": "none"}, "run_times": {"this_property": ["r²SCAN+rVV10 single point with band energies, 6 runs (12 atoms, 36 k-points): from 4 s (bands at 50 k-points) to 20 s (bands at 276 k-points) on 16 vCPUs, summing to 74 s.", "BoltzTraP2, band interpolation and Boltzmann transport (12 atoms, 4 bands, 799 irreducible k-points): 24 s on 4 vCPUs (Intel Xeon).", "Together these used 21 vCPU-minutes."]}}